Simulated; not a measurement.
{"formula": "MgPd2Zn10", "space_group": "Fmmm", "property": "Bader charges", "method": {"name": "r²SCAN, with Bader's analysis of the density", "program": "our DFT code", "known_error": "In our tests on over 100 crystals, our DFT code's and VASP's mean charges of an element differed by 0.01 e in the median, and by about 0.3 e at most, in perchlorates, where our DFT code's match a calculation with all the electrons."}, "notes": ["Sites are numbered by element in the order of the structure's list, and are given only where an element's atoms differ by 0.05 e or more.", "A Bader charge is not an oxidation state: in a salt it's usually smaller, and in an alloy it also counts how the atoms share the space.", "Our own script averages the atoms' charges, and gives any maximum of the density on a bond between two like atoms of a non-metal or metalloid to those atoms.", "Electrons between the atoms, as in an electride, count as an atom's unless the density has a maximum there."], "structure": {"cell": {"a": 5.346, "b": 12.166, "c": 12.208}, "sites": [["Mg", "4a", 0, 0, 0], ["Pd", "8d", 0.25, 0, 0.25], ["Zn", "8e", 0.25, 0.25, 0], ["Zn", "16m", 0, 0.1098, 0.3918], ["Zn", "16m", 0, 0.1708, 0.1751]], "relaxed_in": "r²SCAN", "starting_structure": "a calculated one from the Alexandria database"}, "values": {"mean_charges_e": {"Mg": 1.6, "Pd": -0.73, "Zn": -0.01}, "charges_of_unlike_sites_e": {"Zn1": -0.19, "Zn2": 0.01, "Zn3": 0.05}, "mean_basin_volumes_Å3": {"Mg": 7.2, "Pd": 18.4, "Zn": 15.5}}, "ground_state": {"method": "r²SCAN", "program": "our DFT code", "energy_above_hull_meV_per_atom": 102, "magnetic_order": "none"}, "run_times": {"this_property": ["Our DFT code, r²SCAN single point with Bader charges (13 atoms, 500 k-points): 12 s on 16 vCPUs (AMD EPYC)."]}}